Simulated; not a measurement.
{"formula": "PtS2", "space_group": "P-3m1", "property": "Seebeck coefficient against doping and temperature", "of": {"carriers": "electrons"}, "method": {"name": "Boltzmann equation at a constant relaxation time, on HSE06's bands with spin–orbit coupling, as our own script fitted them to its levels and r²SCAN's", "program": "The DFT code and BoltzTraP2 26.3.1", "known_error": "In our tests on 16 doped crystals with gaps under 1 eV in r²SCAN, it missed 66 measured coefficients by 20 μV/K in the median, and nine in ten by under 70."}, "notes": ["Each mass is that of one parabolic band with as many electrons and the same conductivity or Seebeck coefficient.", "The values without an axis are for grains of all orientations side by side.", "While one sign of carrier conducts, the coefficient depends on how the relaxation time changes with energy, and not on its length. The second set of values has scattering in proportion to the density of states, which in doped crystals missed measurements by more, nearly always falling short, and sometimes had the wrong sign.", "Doping only moves the Fermi level in the static crystal's bands, which is crude at 10²¹ per cm³. Phonon drag and polarons are left out, and whether the crystal can be so doped or so heated isn't calculated."], "caution": "The crystal's structure or ground state is in some doubt; see the notes after the results.", "values": {"net_doping_per_cm3": [1e+18, 1e+19, 1e+20, 1e+21], "seebeck_coefficient_microvolt_per_K": {"300 K": [-538, -342, -171, -96], "600 K": [-689, -492, -304, -155], "900 K": [-757, -568, -373, -194]}, "seebeck_coefficient_with_scattering_by_density_of_states_microvolt_per_K": {"300 K": [-469, -273, -95, -21], "600 K": [-573, -376, -186, -66], "900 K": [-643, -455, -263, -113]}, "seebeck_coefficient_by_axis_microvolt_per_K": {"a": {"300 K": [-537, -342, -170, -96], "600 K": [-687, -490, -302, -155], "900 K": [-757, -567, -372, -194]}, "c": {"300 K": [-539, -344, -173, -97], "600 K": [-692, -495, -307, -157], "900 K": [-757, -571, -376, -196]}}, "conductivity_over_relaxation_time_1e18_per_ohm_m_s": {"300 K": [0.074, 0.73, 7.0, 55], "600 K": [0.062, 0.61, 6.0, 53], "900 K": [0.055, 0.54, 5.3, 50]}, "conductivity_over_relaxation_time_by_axis_1e18_per_ohm_m_s": {"a": {"300 K": [0.079, 0.78, 7.4, 58], "600 K": [0.065, 0.65, 6.3, 55], "900 K": [0.057, 0.57, 5.6, 52]}, "c": {"300 K": [0.064, 0.64, 6.1, 50], "600 K": [0.055, 0.55, 5.4, 48], "900 K": [0.05, 0.49, 4.8, 45]}}, "undoped_seebeck_coefficient_microvolt_per_K": {"600 K": -439, "900 K": -272}, "undoped_seebeck_coefficient_with_scattering_by_density_of_states_microvolt_per_K": {"600 K": -495, "900 K": -159}, "undoped_seebeck_coefficient_by_axis_microvolt_per_K": {"a": {"600 K": -583, "900 K": -332}, "c": {"600 K": -175, "900 K": -155}}, "undoped_conductivity_over_relaxation_time_1e18_per_ohm_m_s": {"600 K": 5.9e-05, "900 K": 0.0077}, "undoped_conductivity_over_relaxation_time_by_axis_1e18_per_ohm_m_s": {"a": {"600 K": 5.7e-05, "900 K": 0.0076}, "c": {"600 K": 6.3e-05, "900 K": 0.0078}}, "undoped_carriers_of_each_sign_per_cm3": {"600 K": 640000000000000.0, "900 K": 9e+16}, "fermi_level_above_the_conduction_band_bottom_eV": {"300 K": [-0.09, -0.03, 0.04, 0.17], "600 K": [-0.26, -0.14, -0.02, 0.14], "900 K": [-0.46, -0.28, -0.1, 0.11]}, "conductivity_mass_in_electron_masses": {"300 K": [0.38, 0.38, 0.4, 0.51], "600 K": [0.46, 0.46, 0.47, 0.53], "900 K": [0.52, 0.52, 0.53, 0.57]}, "seebeck_mass_in_electron_masses": {"300 K": [1.4, 1.4, 1.6, 3.4], "600 K": [2.3, 2.3, 2.4, 3.2], "900 K": [2.8, 2.8, 2.8, 3.0]}, "highest_power_factor_over_relaxation_time_1e10_W_per_m_K2_s": {"300 K": 51, "600 K": 130, "900 K": 190}, "doping_at_that_power_factor_per_cm3": {"300 K": 1e+21, "600 K": 1e+21, "900 K": 1e+21}, "seebeck_coefficient_at_that_power_factor_microvolt_per_K": {"300 K": -96, "600 K": -155, "900 K": -194}, "with_a_coefficient_of_at_least_100_microvolt_per_K": {"highest_power_factor_over_relaxation_time_1e10_W_per_m_K2_s": {"300 K": 49}, "doping_at_that_power_factor_per_cm3": {"300 K": 9e+20}, "seebeck_coefficient_at_that_power_factor_microvolt_per_K": {"300 K": -100}}, "gap_of_these_bands_eV": 1.3}, "structure": {"cell": {"a": 3.552, "c": 5.128}, "sites": [["Pt", "1a", 0, 0, 0], ["S", "2d", "1/3", "2/3", 0.2391]], "relaxed_in": "r²SCAN+rVV10", "starting_structure": "a calculated one from the Open Quantum Materials Database"}, "ground_state": {"method": "r²SCAN+rVV10", "program": "dft", "energy_above_hull_meV_per_atom": 0, "magnetic_order": "none"}, "notes_on_the_results": {"notes": ["The bands are r²SCAN's, corrected by a fit to HSE06's own levels at 72 k-points. Near the edges the fit misses a point that is left out of it by about 5 meV, on average.", "The bands have a gap of 1.30 eV, against a gap of 0.86 eV in r²SCAN with spin–orbit coupling.", "Within 0.3 eV of their bottom, the conduction bands have minima at a point near k = (0, 0.28, 0.31) (6 valleys) and at K (2 valleys, 0.12 eV higher). Here k is in the reciprocal axes of the conventional cell. Valleys with a barrier of under 15 meV between them count as one. Where two bands cross, the interpolation can make the crossing look like a valley.", "The sums count the calculated bands' states within 1.2 eV of the band edges, with BoltzTraP2's limit on the Fermi function's argument (fd._FD_XMAX) set to 60. For the second set, our script finds the mean squared velocity at each energy in bins of 0.005 meV, on up to eight randomly shifted k-meshes.", "BoltzTraP2 interpolated the bands from 498 k-points that symmetry leaves distinct, and misses further points near the edges by about 1 meV. As a check, the sums were repeated with those further points in the interpolation, with other random shifts. That changes the given tables of Seebeck coefficients and conductivities by 1% or less, with a coefficient's size taken as at least 86 μV/K and at most 500.", "The undoped values hang on the gap, and the coefficient above all on the assumption that electrons and holes have the same relaxation time. At 600 and 900 K they hold only for a perfect crystal, since a real one's defects can outnumber so few carriers. At 300 K so few carriers cross the gap that they aren't given.", "The highest power factor is sought among the dopings of 10¹⁷ to 10²¹ per cm³ that give the coefficient the carriers' own sign, and leave the Fermi level within 0.5 eV of the gap. At 300, 600 and 900 K it is still rising at one of those limits. At 300 K its coefficient is under 100 μV/K in size, so the carriers' own conduction of heat would leave a poor thermoelectric.", "The remaining notes are on the crystal's structure and ground state.", "The crystal's relaxation began in space group C2/m with 3 atoms in the primitive cell, and ended within 0.03 Å of the higher symmetry of space group P-3m1.", "At its size, the gap in r²SCAN+rVV10 is typically 20 to 40% too narrow, by our tests, and can be under half the real one."]}, "run_times": {"this_property": ["r²SCAN single point, 2 runs (3 atoms): 4 s (240 k-points) and 8 s (864 k-points) on 4 vCPUs.", "r²SCAN single point with band energies, 3 runs (3 atoms, 450 k-points): from 4 s (bands at 47 k-points) to 7 s (bands at 232 k-points) on 4 vCPUs, summing to 15 s.", "r²SCAN+SOC single point with band energies, 5 runs (3 atoms, 384 k-points): from 10 s (bands at 24 k-points) to 14 s (bands at 157 k-points) on 4 vCPUs (AMD EPYC), summing to 58 s.", "r²SCAN+SOC single point with band energies (3 atoms, 384 k-points, bands at 292 k-points): 8 s on 16 vCPUs (AMD EPYC).", "Gaussian-process model of a hybrid's correction to the bands, 3 runs: 2 s each on 4 vCPUs (AMD EPYC), summing to 6 s.", "HSE06+SOC single point with band energies, 2 runs (3 atoms, 144 k-points, light settings): 25 s (bands at 28 k-points) and 31 s (bands at 20 k-points) on 16 vCPUs (AMD EPYC).", "BoltzTraP2, band interpolation and Boltzmann transport, 2 runs (3 atoms, 4 bands): 35 s (498 irreducible k-points) and 38 s (538 irreducible k-points) on 4 vCPUs (AMD EPYC).", "BoltzTraP2, band interpolation and search for valleys (3 atoms, 4 bands, 498 irreducible k-points): 11 s on 4 vCPUs (AMD EPYC).", "Together these used 29 vCPU-minutes."]}}